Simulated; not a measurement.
{"formula": "CaGeO3", "space_group": "Pnma", "property": "refractive index and optical absorption", "method": {"name": "r²SCAN by independent particles, moved to HSE06's gap, without excitons, local fields, phonons or spin–orbit coupling", "program": "dft", "known_error": "In our tests on 54 crystals with direct gaps over 1.2 eV, it missed the refractive index measured below the gap by 3% on average, while Abbe numbers were about a quarter too high, and absorption near the edge was often only half the measured."}, "notes": ["The onsets share the error of HSE06's gap. In our tests on 31 oxides and halides of Zn, Cd, Ga, In, Ge, Sn or Sb, HSE06's gap was nearly always narrower than the measured one, by 0.55 eV on average.", "The remaining notes are on the crystal's structure and ground state.", "A real form can lie above another if it is made at high pressure or temperature. DFT can also misrank two forms, as r²SCAN puts rutile above anatase, and hcp Co above bcc.", "The gap in r²SCAN is typically 20 to 30% too narrow, by our tests."], "structure": {"cell": {"a": 5.286, "b": 7.449, "c": 5.261}, "sites": [["Ca", "4c", 0.035, 0.25, 0.493], ["Ge", "4a", 0, 0, 0], ["O", "4c", 0.4882, 0.25, 0.5676], ["O", "8d", 0.2145, 0.5351, 0.7137]], "relaxed_in": "r²SCAN", "starting_structure": "a calculated one from the Materials Project"}, "values": {"refractive_index_at_long_wavelengths": 1.95, "electronic_permittivity": 3.78, "refractive_index_at_589_nm": 1.98, "refractive_index_at_589_nm_by_polarisation": {"along a": 1.98, "along b": 1.98, "along c": 1.99}, "birefringence_at_long_wavelengths": 0.01, "birefringence_at_589_nm": 0.011, "abbe_number": 38, "onset_of_direct_absorption_at_1_per_μm_eV": 4.35, "onset_above_band_gap_eV": 0.46, "onset_of_direct_absorption_at_10_per_μm_eV": 4.72, "direct_absorption_at_589_nm_per_μm": 0, "efficiency_of_an_ideal_solar_cell_0.5_μm_thick_by_direct_absorption_percent": 0.0}, "ground_state": {"method": "r²SCAN", "program": "dft", "energy_above_hull_meV_per_atom": 65, "magnetic_order": "none"}, "notes_on_the_results": {"notes": ["Every transition is moved up by 1.01 eV, which makes the least direct gap 3.96 eV, as in HSE06. The band gap in HSE06 is 3.89 eV, and without phonons nothing is absorbed between the two.", "The transition across r²SCAN's least direct gap, at Γ, is forbidden or nearly so: its Kane energy 2|p|²/m is under 0.01 eV. The first transition at that point whose mean Kane energy is 1 eV or more lies 0.38 eV higher.", "Direct absorption that is under 1 per μm, but can still matter in a thick piece, begins at the least direct gap of 3.96 eV.", "Some polarisation reaches 1 per μm at 4.32 eV, and at 4.44 eV all of them do, a spread of 0.13 eV. By axis, it is first reached at 4.32 eV along a, 4.37 eV along b and 4.44 eV along c.", "Up to 11 eV, the mean ε₂, smoothed, has a peak of 6.7 at 10.5 eV.", "The remaining notes are on the crystal's structure and ground state.", "The crystal lies 65 meV per atom above another structure of this formula, one from the Materials Project in space group I4_1/a."]}, "run_times": {"this_property": ["HSE06 single point (20 atoms, 54 k-points): 25 s on 16 vCPUs (AMD EPYC).", "r²SCAN single point with independent-particle optics, 2 runs (20 atoms, 90 k-points): 13 s (1 k-point for the optics, 49 empty bands) and 7.5 min (70 empty bands) on 4 vCPUs (AMD EPYC).", "Together these used 37 vCPU-minutes."]}}